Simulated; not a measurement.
{"formula": "Cu3SbS4", "space_group": "I-42m", "property": "Seebeck coefficient against doping and temperature", "of": {"carriers": "holes"}, "method": {"name": "Boltzmann equation at a constant relaxation time, on HSE06's bands with spin–orbit coupling, as our own script fitted them to its levels and r²SCAN's", "program": "The DFT code and BoltzTraP2 26.3.1", "known_error": "In our tests on five undoped semimetals at 300 K, it had the wrong sign in two, and missed the measured coefficients by 8 to 79 μV/K, while it gave another, Fe₂VAl, a false gap of about 1 eV. In later tests with the DFT code on ScAs and WSi₂, whose bands overlap by over 1 eV, it had the right signs, and missed their small coefficients by up to 7 μV/K. Our only test on a doped crystal whose bands overlap by over 0.1 eV in r²SCAN was Cu₃SbSe₄, which is really a semiconductor, and there it missed measured coefficients by up to 370 μV/K."}, "notes": ["BoltzTraP2 interpolated the bands from 273 k-points that symmetry leaves distinct, and misses further points near the edges by about 1 meV.", "Each mass is that of one parabolic band with as many holes and the same conductivity or Seebeck coefficient. Those are of the holes alone, and count the undoped crystal's own among them.", "The values without an axis are for grains of all orientations side by side.", "While one sign of carrier conducts, the coefficient depends on how the relaxation time changes with energy, and not on its length. The second set of values has scattering in proportion to the density of states, which in doped crystals missed measurements by more, nearly always falling short, and sometimes had the wrong sign.", "Doping only moves the Fermi level in the static crystal's bands, which is crude at 10²¹ per cm³. Phonon drag and polarons are left out, and whether the crystal can be so doped or so heated isn't calculated.", "The remaining notes are on the crystal's structure and ground state.", "r²SCAN puts Cu's and Ag's filled d levels too high, so such a compound's gap is typically 0.6 to 1.1 eV too narrow, and can close."], "caution": "Some of these results are doubtful; see the notes after them.", "structure": {"cell": {"a": 5.371, "c": 10.741}, "sites": [["Cu", "2a", 0, 0, 0], ["Cu", "4d", 0, 0.5, 0.25], ["Sb", "2b", 0, 0, 0.5], ["S", "8i", 0.238, 0.238, 0.1317]], "relaxed_in": "r²SCAN", "starting_structure": "a measured one from the Crystallography Open Database"}, "values": {"net_doping_per_cm3": [1e+18, 1e+19, 1e+20, 1e+21], "seebeck_coefficient_microvolt_per_K": {"300 K": [568, 370, 183, 54], "600 K": [156, 440, 268, 103], "900 K": [20, 179, 309, 142]}, "seebeck_coefficient_with_scattering_by_density_of_states_microvolt_per_K": {"300 K": [499, 306, 134, 31], "600 K": [-214, 318, 214, 63], "900 K": [-174, -85, 227, 91]}, "seebeck_coefficient_by_axis_microvolt_per_K": {"a": {"300 K": [569, 372, 184, 54], "600 K": [112, 438, 269, 103], "900 K": [-27, 137, 307, 142]}, "c": {"300 K": [565, 368, 181, 54], "600 K": [261, 445, 266, 102], "900 K": [152, 278, 312, 142]}}, "conductivity_over_relaxation_time_1e18_per_ohm_m_s": {"300 K": [0.046, 0.46, 4.6, 43], "600 K": [0.12, 0.46, 4.4, 41], "900 K": [0.93, 0.99, 4.3, 40]}, "conductivity_over_relaxation_time_by_axis_1e18_per_ohm_m_s": {"a": {"300 K": [0.045, 0.45, 4.5, 43], "600 K": [0.13, 0.46, 4.4, 41], "900 K": [1.0, 1.1, 4.3, 40]}, "c": {"300 K": [0.047, 0.47, 4.7, 43], "600 K": [0.11, 0.46, 4.5, 42], "900 K": [0.73, 0.87, 4.3, 40]}}, "undoped_seebeck_coefficient_microvolt_per_K": {"300 K": -246, "600 K": -59, "900 K": 1}, "undoped_seebeck_coefficient_with_scattering_by_density_of_states_microvolt_per_K": {"300 K": -649, "600 K": -301, "900 K": -181}, "undoped_seebeck_coefficient_by_axis_microvolt_per_K": {"a": {"300 K": -292, "600 K": -104, "900 K": -46}, "c": {"300 K": -138, "600 K": 60, "900 K": 134}}, "undoped_conductivity_over_relaxation_time_1e18_per_ohm_m_s": {"300 K": 0.0006, "600 K": 0.12, "900 K": 0.93}, "undoped_conductivity_over_relaxation_time_by_axis_1e18_per_ohm_m_s": {"a": {"300 K": 0.00063, "600 K": 0.13, "900 K": 1.0}, "c": {"300 K": 0.00054, "600 K": 0.1, "900 K": 0.73}}, "undoped_carriers_of_each_sign_per_cm3": {"300 K": 4400000000000000.0, "600 K": 1.1e+18, "900 K": 9.7e+18}, "fermi_level_below_the_valence_band_top_eV": {"300 K": [-0.1, -0.04, 0.04, 0.2], "600 K": [-0.23, -0.14, -0.01, 0.19], "900 K": [-0.26, -0.23, -0.08, 0.16]}, "conductivity_mass_in_electron_masses": {"300 K": [0.62, 0.62, 0.61, 0.66], "600 K": [0.63, 0.63, 0.64, 0.68], "900 K": [0.67, 0.67, 0.67, 0.71]}, "seebeck_mass_in_electron_masses": {"300 K": [1.8, 1.8, 1.8, 1.8], "600 K": [1.8, 1.8, 1.8, 1.9], "900 K": [1.8, 1.8, 1.8, 1.9]}, "highest_power_factor_over_relaxation_time_1e10_W_per_m_K2_s": {"300 K": 17, "600 K": 46, "900 K": 79}, "doping_at_that_power_factor_per_cm3": {"300 K": 3e+20, "600 K": 5e+20, "900 K": 1e+21}, "seebeck_coefficient_at_that_power_factor_microvolt_per_K": {"300 K": 117, "600 K": 141, "900 K": 142}, "gap_of_these_bands_eV": 0.43}, "ground_state": {"method": "r²SCAN", "program": "dft", "energy_above_hull_meV_per_atom": 15, "magnetic_order": "none"}, "notes_on_the_results": {"notes": ["The bands are r²SCAN's, corrected by a fit to HSE06's own levels at 58 k-points. Near the edges the fit misses a point that is left out of it by about 11 meV, on average.", "The bands have a gap of 0.43 eV, against an overlap of 0.22 eV in r²SCAN with spin–orbit coupling. HSE06 was made self-consistent on a thin k-mesh, which can widen a narrow gap by about 0.05 eV.", "Within 0.3 eV of their top, the valence bands have maxima at Γ (one valley, shared by 3 bands).", "If the real crystal has a gap, even HSE06 may leave it too narrow or closed, since the structure was relaxed without one, which can move the bonds that set it.", "The undoped crystal's own electrons and holes change the coefficient by 10 μV/K or more up to 10¹⁹ per cm³ at 600 K and up to 10²⁰ at 900 K, and the second set's often at heavier doping and lower temperature too. Those values hang on the gap, and on giving electrons and holes the same relaxation time.", "The undoped values hang on the gap, and the coefficient above all on the assumption that electrons and holes have the same relaxation time. At 900 K the two sets disagree even in its sign, so the bands alone don't settle it. At 300 K they hold only for a perfect crystal, since a real one's defects can outnumber so few carriers.", "The highest power factor is sought among the dopings of 10¹⁷ to 10²¹ per cm³ that give the coefficient the carriers' own sign, and leave the Fermi level within 0.5 eV of the gap. At 900 K it is still rising at one of those limits."]}, "run_times": {"this_property": ["r²SCAN+SOC single point with band energies, 9 runs (8 atoms, 392 k-points): from 29 s (bands at 2 k-points) to 3.0 min (bands at 127 k-points) on 16 vCPUs, summing to 10 min.", "Gaussian-process model of a hybrid's correction to the bands, 4 runs: 2 to 4 s each on 4 vCPUs (AMD EPYC), summing to 12 s.", "HSE06+SOC single point with band energies, 3 runs (8 atoms, 3×3×3 k-mesh, light settings): from 4.9 min (bands at 16 k-points) to 6.6 min (bands at 20 k-points) on 16 vCPUs (AMD EPYC), summing to 17 min.", "BoltzTraP2, band interpolation and Boltzmann transport (8 atoms, 10 bands, 273 irreducible k-points): 9 s on 4 vCPUs (AMD EPYC).", "BoltzTraP2, band interpolation and search for valleys (8 atoms, 10 bands, 273 irreducible k-points): 10 s on 4 vCPUs (AMD EPYC).", "Together these used 7.3 vCPU-hours."]}}